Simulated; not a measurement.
{"material": "amorphous Al₀.₆Hf₀.₄O₁.₇ on SiGe", "family": "amorphous insulators on silicon, germanium and other cubic channels", "design": {"channel": "SiGe", "host": "Al", "guest": "Hf", "share": 0.4, "nitrogen": 0}, "what": "one periodic stack of amorphous Al₀.₆Hf₀.₄O₁.₇ and SiGe(001), with two interfaces", "formula": "Al30Hf20Ge44O101Si44", "method": "A stack is periodic, with two abrupt interfaces on SiGe(001), and has no native oxide, interlayer, hydrogen or fixed charge. The insulator has just enough extra anions to take the electrons of the faces' cut bonds. The channel is an unstrained, ordered cell of eight atoms, and not a random alloy. The insulator was melted and quenched between the faces by the learned potential PET-MAD, with every mass set to 25 u, under restraints that keep the channel whole, its back bonds free of anions, the anions apart and the film unpolarised. Then r²SCAN relaxed it for up to about eight steps at one k-point, with the channel's inner planes held, and lined up the two sides by the potentials at their atoms. The insulator's edges are medians over 6 cells of the glass alone, which PET-MAD quenched and r²SCAN relaxed. They are from PBE0 with 1/ε∞ of exact exchange, in one snapshot of PET-MAD's zero-point and 300 K vibrations. The channel's edges are HSE06's at r²SCAN's lattice, with the valence edge raised as spin–orbit coupling raises r²SCAN's. The code is our DFT code, but for the channel's lattice and spin–orbit shift and the glass's ε∞, which are VASP's.", "check_against_measurements": {"summary": "This method failed its check, against internal photoemission from one group on 12 channels and photoemission from seven groups on silicon. Between channels, a change in the insulator's conduction edge over the channel's valence edge was 0.68 eV off (root mean square), where 0.5 was allowed and predicting no change gives 0.70. A change of insulator was 0.69 eV off for electrons, against 0.64, and 0.87 for holes, against 0.92. Without silica, both were about twice as far off as predicting no change. Against internal photoemission, the conduction edges of insulators other than silica lay 0.5 eV too low on silicon, on average, and 0.5 eV too high on germanium. Barriers for holes were 0.7 eV too high on average, and Al₂O₃'s and HfO₂'s on silicon 0.9 to 2.3 eV too high. Nine of the alloy channels weren't compared, SiGe among them. The channel's gap, which the barrier for electrons subtracts, is unchecked, as are the density, the permittivity and the bonds.", "properties": {}}, "caveats": ["The potential feels no long-range field, and it sets where the ions near the interface end up, and so the interface's dipole. Melting eight pairs again in r²SCAN moved their mean barriers by up to 0.7 eV, and the standard errors leave that out.", "A stack has a gap if r²SCAN gives it over 0.3 eV at its one k-point. The others are averaged in, and the mean is unsound if they are the majority.", "By our own rule, a cell is partly crystallised if its cations' strongest Bragg peak is over half a perfect crystal's. Glassy ones have 0.15 to 0.4 of it, and some lie between.", "The hybrid's gaps of these glasses can miss those of real films by about 2 eV either way. Silica's is 9.9 eV against a measured 8.9 (Afanas'ev and Stesmans, 2000)."], "this_stack": {"electron_barrier_ev": 2.001, "hole_barrier_ev": 3.933, "r2scan_gap_at_one_k_point_ev": 0.947}, "mean_of_all_stacks": {"electron_barrier_ev": 2.112, "hole_barrier_ev": 3.82, "percent_with_a_gap": 100.0}, "partly_crystallised": false, "strongest_bragg_peak_of_the_cations": 0.318, "mean_atom_of_the_channel_faces": {"bonds_to_insulator_anions": 2.062, "bonds_to_insulator_cations": 0.0, "bonds_along_the_face": 0.0, "share_with_under_four_bonds": 0.062}, "largest_force_left_ev_angstrom": 0.093, "quench_ps": 13.8, "structure_from_learned_potential": {"lattice_angstrom": [[11.106, 0.0, 0.0], [0.0, 11.106, 0.0], [0.0, 0.0, 31.457]], "sites_fractional": [["Si", 0.0267, 0.0076, 0.4398], ["Ge", 0.2381, 0.2139, 0.4391], ["Si", 0.0589, 0.4889, 0.4605], ["Ge", 0.2098, 0.7339, 0.4393], ["Si", 0.5366, 0.0088, 0.4418], ["Ge", 0.7346, 0.2323, 0.44], ["Si", 0.5102, 0.5208, 0.4456], ["Ge", 0.7316, 0.7023, 0.4232], ["Si", 0.1235, 0.3699, 0.4014], ["Ge", 0.3883, 0.1084, 0.398], ["Si", 0.1164, 0.8743, 0.3918], ["Ge", 0.3734, 0.6258, 0.4005], ["Si", 0.6099, 0.3759, 0.4002], ["Ge", 0.8831, 0.1194, 0.3987], ["Si", 0.6256, 0.8714, 0.3941], ["Ge", 0.9025, 0.5923, 0.3968], ["Si", 0.0018, 0.2508, 0.3549], ["Ge", 0.2498, 0.9982, 0.3523], ["Si", 0.9953, 0.745, 0.3517], ["Ge", 0.2461, 0.4981, 0.3555], ["Si", 0.4997, 0.2466, 0.3543], ["Ge", 0.7508, 0.0008, 0.3527], ["Si", 0.4965, 0.7476, 0.3533], ["Ge", 0.7384, 0.4976, 0.3541], ["Si", 0.1223, 0.125, 0.3089], ["Ge", 0.3778, 0.375, 0.3089], ["Si", 0.1223, 0.625, 0.3089], ["Ge", 0.3778, 0.875, 0.3089], ["Si", 0.6223, 0.125, 0.3089], ["Ge", 0.8778, 0.375, 0.3089], ["Si", 0.6223, 0.625, 0.3089], ["Ge", 0.8778, 0.875, 0.3089], ["Si", 0.0027, 0.0, 0.2648], ["Ge", 0.2472, 0.25, 0.2648], ["Si", 0.0027, 0.5, 0.2648], ["Ge", 0.2472, 0.75, 0.2648], ["Si", 0.5027, 0.0, 0.2648], ["Ge", 0.7472, 0.25, 0.2648], ["Si", 0.5027, 0.5, 0.2648], ["Ge", 0.7472, 0.75, 0.2648], ["Si", 0.1223, 0.375, 0.2207], ["Ge", 0.3778, 0.125, 0.2207], ["Si", 0.1223, 0.875, 0.2207], ["Ge", 0.3778, 0.625, 0.2207], ["Si", 0.6223, 0.375, 0.2207], ["Ge", 0.8778, 0.125, 0.2207], ["Si", 0.6223, 0.875, 0.2207], ["Ge", 0.8778, 0.625, 0.2207], ["Si", 0.0027, 0.25, 0.1765], ["Ge", 0.2472, 0.0, 0.1765], ["Si", 0.0027, 0.75, 0.1765], ["Ge", 0.2472, 0.5, 0.1765], ["Si", 0.5027, 0.25, 0.1765], ["Ge", 0.7472, 0.0, 0.1765], ["Si", 0.5027, 0.75, 0.1765], ["Ge", 0.7472, 0.5, 0.1765], ["Si", 0.1223, 0.125, 0.1324], ["Ge", 0.3778, 0.375, 0.1324], ["Si", 0.1223, 0.625, 0.1324], ["Ge", 0.3778, 0.875, 0.1324], ["Si", 0.6223, 0.125, 0.1324], ["Ge", 0.8778, 0.375, 0.1324], ["Si", 0.6223, 0.625, 0.1324], ["Ge", 0.8778, 0.875, 0.1324], ["Si", 0.0082, 0.0002, 0.0876], ["Ge", 0.2561, 0.2468, 0.0849], ["Si", 0.0044, 0.5025, 0.0899], ["Ge", 0.2467, 0.7536, 0.0869], ["Si", 0.5081, 0.0023, 0.0851], ["Ge", 0.7485, 0.2443, 0.0891], ["Si", 0.5033, 0.5024, 0.0873], ["Ge", 0.7509, 0.7424, 0.0862], ["Si", 0.1191, 0.3766, 0.046], ["Ge", 0.4085, 0.146, 0.0375], ["Si", 0.1352, 0.8888, 0.0404], ["Ge", 0.3785, 0.6302, 0.0426], ["Si", 0.6384, 0.3832, 0.0472], ["Ge", 0.8815, 0.123, 0.0452], ["Si", 0.6234, 0.8658, 0.0409], ["Ge", 0.9079, 0.6416, 0.0436], ["Si", 0.985, 0.2671, 0.0034], ["Ge", 0.2913, 0.9994, 0.9969], ["Si", 0.0208, 0.7805, 0.9898], ["Ge", 0.2167, 0.5303, 0.0017], ["Si", 0.535, 0.2935, 0.9909], ["Ge", 0.785, 0.965, 0.0025], ["Si", 0.4784, 0.7677, 0.9946], ["Ge", 0.7946, 0.4855, 0.0072], ["O", 0.2077, 0.7902, 0.4913], ["O", 0.6177, 0.2281, 0.9559], ["O", 0.6654, 0.6137, 0.6762], ["Al", 0.8233, 0.3854, 0.7031], ["Al", 0.0794, 0.494, 0.5539], ["O", 0.2011, 0.472, 0.7435], ["Hf", 0.1438, 0.1785, 0.8366], ["O", 0.2592, 0.5194, 0.9458], ["O", 0.0415, 0.6515, 0.556], ["O", 0.7316, 0.075, 0.6581], ["Al", 0.8869, 0.2686, 0.8612], ["Hf", 0.42, 0.3, 0.8275], ["Al", 0.5242, 0.6049, 0.6505], ["O", 0.6427, 0.731, 0.5397], ["O", 0.8192, 0.1444, 0.5773], ["O", 0.0199, 0.8849, 0.7096], ["Al", 0.6614, 0.2499, 0.9028], ["O", 0.9526, 0.3728, 0.7385], ["O", 0.3818, 0.8704, 0.9793], ["O", 0.1121, 0.65, 0.9795], ["O", 0.5415, 0.239, 0.6332], ["O", 0.2954, 0.2516, 0.4899], ["O", 0.89, 0.5918, 0.8924], ["O", 0.8997, 0.8466, 0.5637], ["Hf", 0.4382, 0.5272, 0.9233], ["O", 0.9019, 0.4098, 0.8291], ["O", 0.8281, 0.7083, 0.7147], ["O", 0.9614, 0.193, 0.813], ["O", 0.9095, 0.4791, 0.6635], ["O", 0.928, 0.4647, 0.4817], ["O", 0.263, 0.9962, 0.7214], ["O", 0.1525, 0.0009, 0.8092], ["O", 0.4466, 0.472, 0.6739], ["O", 0.402, 0.8471, 0.5636], ["O", 0.1219, 0.7877, 0.8632], ["O", 0.287, 0.6242, 0.8015], ["Al", 0.6656, 0.5978, 0.5649], ["O", 0.7555, 0.4932, 0.7423], ["Al", 0.2465, 0.3187, 0.7444], ["O", 0.7547, 0.009, 0.9504], ["O", 0.7005, 0.4609, 0.5397], ["O", 0.4032, 0.3036, 0.7548], ["O", 0.5318, 0.9172, 0.7126], ["O", 0.7844, 0.2588, 0.4964], ["O", 0.4914, 0.9323, 0.4817], ["O", 0.5362, 0.9774, 0.9049], ["O", 0.9806, 0.9303, 0.4799], ["Al", 0.0233, 0.8976, 0.889], ["Hf", 0.3073, 0.4007, 0.6352], ["O", 0.8894, 0.8559, 0.79], ["Al", 0.9849, 0.2315, 0.7601], ["O", 0.8024, 0.6107, 0.6], ["O", 0.3512, 0.1316, 0.8274], ["O", 0.9504, 0.9981, 0.6389], ["O", 0.2528, 0.2172, 0.89], ["Hf", 0.2441, 0.8506, 0.8206], ["Al", 0.5598, 0.8999, 0.7679], ["O", 0.9595, 0.1072, 0.7261], ["Al", 0.8839, 0.1003, 0.6759], ["O", 0.0327, 0.2559, 0.8848], ["O", 0.9622, 0.6077, 0.7969], ["O", 0.4766, 0.755, 0.653], ["Al", 0.0422, 0.8726, 0.6544], ["Al", 0.6937, 0.2346, 0.6539], ["O", 0.1506, 0.4668, 0.5025], ["O", 0.6667, 0.3202, 0.7036], ["Al", 0.7605, 0.5145, 0.9096], ["Al", 0.5064, 0.1303, 0.5946], ["O", 0.7337, 0.5971, 0.8171], ["O", 0.5035, 0.6776, 0.8316], ["O", 0.763, 0.1517, 0.8738], ["Hf", 0.3504, 0.861, 0.6928], ["Hf", 0.722, 0.981, 0.8919], ["Al", 0.2103, 0.6366, 0.749], ["Al", 0.7194, 0.1513, 0.5341], ["O", 0.1453, 0.2014, 0.7619], ["O", 0.4164, 0.9722, 0.6471], ["O", 0.1493, 0.7924, 0.769], ["O", 0.2385, 0.3512, 0.8146], ["O", 0.4379, 0.4803, 0.4882], ["Al", 0.568, 0.9005, 0.6523], ["O", 0.3403, 0.6983, 0.7262], ["O", 0.8586, 0.2559, 0.6706], ["Hf", 0.9695, 0.7494, 0.7508], ["Al", 0.1305, 0.1604, 0.9226], ["O", 0.7733, 0.3603, 0.8945], ["O", 0.5878, 0.221, 0.5543], ["O", 0.2015, 0.8645, 0.6481], ["Hf", 0.0842, 0.4724, 0.6908], ["Hf", 0.5599, 0.8833, 0.5382], ["O", 0.6271, 0.1184, 0.4563], ["O", 0.5922, 0.9865, 0.5978], ["Al", 0.5808, 0.3636, 0.5874], ["O", 0.124, 0.1081, 0.4546], ["O", 0.7206, 0.3629, 0.6172], ["Hf", 0.1102, 0.0028, 0.7467], ["O", 0.4603, 0.3993, 0.9661], ["Al", 0.432, 0.6854, 0.7779], ["O", 0.8728, 0.8955, 0.8725], ["Al", 0.8407, 0.5019, 0.7893], ["Hf", 0.3213, 0.3888, 0.5254], ["Hf", 0.7933, 0.9799, 0.5965], ["O", 0.603, 0.5256, 0.8894], ["O", 0.2713, 0.0634, 0.9448], ["O", 0.3501, 0.9108, 0.8688], ["O", 0.9369, 0.4225, 0.5661], ["O", 0.5075, 0.7, 0.9481], ["Hf", 0.164, 0.667, 0.9142], ["O", 0.6677, 0.7964, 0.8815], ["Hf", 0.5341, 0.4102, 0.7324], ["Al", 0.8467, 0.4518, 0.6124], ["O", 0.642, 0.9429, 0.815], ["Al", 0.9745, 0.5421, 0.8505], ["O", 0.9513, 0.7441, 0.6409], ["O", 0.0645, 0.1907, 0.9708], ["O", 0.0931, 0.0387, 0.887], ["O", 0.1268, 0.5414, 0.8667], ["Al", 0.8344, 0.3998, 0.5198], ["O", 0.3584, 0.1093, 0.5794], ["O", 0.7212, 0.5373, 0.962], ["O", 0.5342, 0.5835, 0.75], ["O", 0.1926, 0.5282, 0.6461], ["O", 0.418, 0.3732, 0.5793], ["O", 0.0848, 0.6282, 0.4474], ["O", 0.7085, 0.9929, 0.5304], ["O", 0.0791, 0.6347, 0.715], ["O", 0.5159, 0.228, 0.8774], ["Al", 0.7935, 0.7098, 0.6593], ["O", 0.0608, 0.8153, 0.9379], ["O", 0.8907, 0.8504, 0.9886], ["O", 0.8913, 0.3665, 0.9847], ["O", 0.5594, 0.406, 0.8037], ["Al", 0.2531, 0.5001, 0.8362], ["O", 0.3833, 0.4546, 0.8656], ["O", 0.4107, 0.8472, 0.7848], ["Al", 0.6837, 0.6433, 0.7324], ["Hf", 0.7502, 0.7948, 0.8219], ["O", 0.3352, 0.682, 0.8964], ["O", 0.2005, 0.4143, 0.5768], ["Hf", 0.3864, 0.0819, 0.8899], ["O", 0.6522, 0.7691, 0.7655], ["O", 0.1391, 0.9385, 0.5652], ["Al", 0.5909, 0.5433, 0.8335], ["Hf", 0.4894, 0.7981, 0.8882], ["O", 0.2181, 0.3203, 0.6846], ["O", 0.5585, 0.5419, 0.6002], ["Hf", 0.2981, 0.9503, 0.5958], ["Al", 0.925, 0.7091, 0.5878], ["O", 0.7173, 0.8377, 0.6398], ["Hf", 0.0642, 0.8373, 0.5254], ["O", 0.6245, 0.6124, 0.4529]]}, "structure_after_r2scan": {"lattice_angstrom": [[11.106, 0.0, 0.0], [0.0, 11.106, 0.0], [0.0, 0.0, 31.457]], "sites_fractional": [["Si", 0.0245, 0.0047, 0.4399], ["Ge", 0.2377, 0.2079, 0.4395], ["Si", 0.0544, 0.484, 0.4602], ["Ge", 0.2056, 0.7308, 0.4406], ["Si", 0.5362, 0.0011, 0.4416], ["Ge", 0.7299, 0.2255, 0.4401], ["Si", 0.5083, 0.5171, 0.446], ["Ge", 0.7333, 0.6916, 0.4239], ["Si", 0.1253, 0.3645, 0.4027], ["Ge", 0.3882, 0.1046, 0.3982], ["Si", 0.1146, 0.8699, 0.3926], ["Ge", 0.3721, 0.6258, 0.4017], ["Si", 0.6076, 0.3711, 0.4012], ["Ge", 0.8812, 0.1183, 0.3992], ["Si", 0.6286, 0.8645, 0.395], ["Ge", 0.9032, 0.5846, 0.3952], ["Si", 0.0009, 0.2502, 0.3552], ["Ge", 0.2474, 0.9952, 0.3524], ["Si", 0.9931, 0.7429, 0.3516], ["Ge", 0.2449, 0.4965, 0.356], ["Si", 0.4978, 0.2443, 0.354], ["Ge", 0.7494, 0.9982, 0.3528], ["Si", 0.4955, 0.7469, 0.3533], ["Ge", 0.7337, 0.494, 0.3541], ["Si", 0.1223, 0.125, 0.3089], ["Ge", 0.3778, 0.375, 0.3089], ["Si", 0.1223, 0.625, 0.3089], ["Ge", 0.3778, 0.875, 0.3089], ["Si", 0.6223, 0.125, 0.3089], ["Ge", 0.8778, 0.375, 0.3089], ["Si", 0.6223, 0.625, 0.3089], ["Ge", 0.8778, 0.875, 0.3089], ["Si", 0.0027, 0.0, 0.2648], ["Ge", 0.2472, 0.25, 0.2648], ["Si", 0.0027, 0.5, 0.2648], ["Ge", 0.2472, 0.75, 0.2648], ["Si", 0.5027, 0.0, 0.2648], ["Ge", 0.7472, 0.25, 0.2648], ["Si", 0.5027, 0.5, 0.2648], ["Ge", 0.7472, 0.75, 0.2648], ["Si", 0.1223, 0.375, 0.2207], ["Ge", 0.3778, 0.125, 0.2207], ["Si", 0.1223, 0.875, 0.2207], ["Ge", 0.3778, 0.625, 0.2207], ["Si", 0.6223, 0.375, 0.2207], ["Ge", 0.8778, 0.125, 0.2207], ["Si", 0.6223, 0.875, 0.2207], ["Ge", 0.8778, 0.625, 0.2207], ["Si", 0.0027, 0.25, 0.1765], ["Ge", 0.2472, 0.0, 0.1765], ["Si", 0.0027, 0.75, 0.1765], ["Ge", 0.2472, 0.5, 0.1765], ["Si", 0.5027, 0.25, 0.1765], ["Ge", 0.7472, 0.0, 0.1765], ["Si", 0.5027, 0.75, 0.1765], ["Ge", 0.7472, 0.5, 0.1765], ["Si", 0.1223, 0.125, 0.1324], ["Ge", 0.3778, 0.375, 0.1324], ["Si", 0.1223, 0.625, 0.1324], ["Ge", 0.3778, 0.875, 0.1324], ["Si", 0.6223, 0.125, 0.1324], ["Ge", 0.8778, 0.375, 0.1324], ["Si", 0.6223, 0.625, 0.1324], ["Ge", 0.8778, 0.875, 0.1324], ["Si", 0.0074, 1.0, 0.0879], ["Ge", 0.2554, 0.2467, 0.086], ["Si", 0.0032, 0.5035, 0.0899], ["Ge", 0.2474, 0.7525, 0.0872], ["Si", 0.5067, 0.0022, 0.0853], ["Ge", 0.7486, 0.2436, 0.0899], ["Si", 0.5033, 0.5008, 0.0879], ["Ge", 0.7496, 0.7433, 0.0866], ["Si", 0.1184, 0.3744, 0.0471], ["Ge", 0.403, 0.1439, 0.0375], ["Si", 0.1321, 0.8847, 0.041], ["Ge", 0.378, 0.6257, 0.0426], ["Si", 0.6353, 0.3791, 0.0476], ["Ge", 0.88, 0.1228, 0.0453], ["Si", 0.6207, 0.8647, 0.041], ["Ge", 0.9012, 0.6378, 0.0429], ["Si", 0.984, 0.2678, 0.0044], ["Ge", 0.2865, 0.9944, 0.9987], ["Si", 0.0145, 0.7735, 0.9931], ["Ge", 0.2155, 0.525, 0.0033], ["Si", 0.529, 0.2879, 0.9928], ["Ge", 0.7817, 0.9646, 0.0038], ["Si", 0.4746, 0.7648, 0.9955], ["Ge", 0.788, 0.481, 0.0077], ["O", 0.1981, 0.7844, 0.4932], ["O", 0.6086, 0.2192, 0.9577], ["O", 0.6529, 0.6039, 0.6771], ["Al", 0.8095, 0.3719, 0.703], ["Al", 0.0706, 0.4859, 0.5537], ["O", 0.183, 0.4618, 0.7446], ["Hf", 0.1343, 0.1692, 0.838], ["O", 0.2548, 0.5116, 0.947], ["O", 0.0307, 0.6422, 0.5572], ["O", 0.7219, 0.0646, 0.6584], ["Al", 0.8779, 0.2591, 0.863], ["Hf", 0.4093, 0.2908, 0.8295], ["Al", 0.5132, 0.5916, 0.651], ["O", 0.6321, 0.7226, 0.5417], ["O", 0.8076, 0.1345, 0.5781], ["O", 0.008, 0.874, 0.7116], ["Al", 0.6529, 0.2394, 0.9047], ["O", 0.9261, 0.3631, 0.7441], ["O", 0.3774, 0.8666, 0.9805], ["O", 0.1097, 0.642, 0.9818], ["O", 0.5314, 0.2266, 0.6327], ["O", 0.2943, 0.2478, 0.4907], ["O", 0.8782, 0.5838, 0.8918], ["O", 0.887, 0.8366, 0.5648], ["Hf", 0.4332, 0.52, 0.9239], ["O", 0.8886, 0.3987, 0.8308], ["O", 0.8161, 0.6934, 0.7166], ["O", 0.9522, 0.1811, 0.8151], ["O", 0.901, 0.4659, 0.6643], ["O", 0.9242, 0.4586, 0.4827], ["O", 0.249, 0.9821, 0.7214], ["O", 0.1435, 0.9918, 0.8095], ["O", 0.4372, 0.4586, 0.6741], ["O", 0.3889, 0.8388, 0.5629], ["O", 0.1164, 0.7802, 0.8657], ["O", 0.2796, 0.6104, 0.8027], ["Al", 0.6562, 0.5879, 0.5655], ["O", 0.7368, 0.4769, 0.7416], ["Al", 0.2339, 0.3109, 0.7454], ["O", 0.7492, 0.009, 0.9516], ["O", 0.6923, 0.4499, 0.5407], ["O", 0.3903, 0.296, 0.7556], ["O", 0.5141, 0.9093, 0.7113], ["O", 0.7798, 0.2505, 0.4969], ["O", 0.4854, 0.9272, 0.4815], ["O", 0.5305, 0.9674, 0.9057], ["O", 0.9741, 0.9289, 0.48], ["Al", 0.0202, 0.8896, 0.8923], ["Hf", 0.2991, 0.3889, 0.6347], ["O", 0.8744, 0.8371, 0.7925], ["Al", 0.97, 0.2202, 0.7621], ["O", 0.7919, 0.5994, 0.6009], ["O", 0.3421, 0.1221, 0.8286], ["O", 0.9395, 0.987, 0.6405], ["O", 0.2469, 0.2114, 0.8905], ["Hf", 0.2345, 0.8426, 0.8218], ["Al", 0.5419, 0.8918, 0.7661], ["O", 0.9454, 0.0971, 0.7275], ["Al", 0.8727, 0.0899, 0.6767], ["O", 0.025, 0.246, 0.8862], ["O", 0.9587, 0.5883, 0.7952], ["O", 0.4623, 0.7406, 0.6531], ["Al", 0.0282, 0.8606, 0.6561], ["Al", 0.6823, 0.2225, 0.6535], ["O", 0.1455, 0.4628, 0.503], ["O", 0.6549, 0.3026, 0.7038], ["Al", 0.7521, 0.5052, 0.9104], ["Al", 0.496, 0.1217, 0.5933], ["O", 0.7271, 0.5865, 0.8121], ["O", 0.5005, 0.6693, 0.8313], ["O", 0.7539, 0.1431, 0.8744], ["Hf", 0.3329, 0.8458, 0.6913], ["Hf", 0.7208, 0.9718, 0.8936], ["Al", 0.198, 0.6259, 0.7511], ["Al", 0.7114, 0.1408, 0.5334], ["O", 0.1315, 0.1937, 0.7621], ["O", 0.3994, 0.9566, 0.6462], ["O", 0.1361, 0.7777, 0.7721], ["O", 0.2271, 0.3417, 0.8156], ["O", 0.4356, 0.4764, 0.4887], ["Al", 0.5518, 0.8876, 0.652], ["O", 0.3275, 0.6875, 0.7274], ["O", 0.85, 0.2448, 0.6711], ["Hf", 0.9582, 0.7364, 0.7522], ["Al", 0.1273, 0.1553, 0.924], ["O", 0.7657, 0.3495, 0.8976], ["O", 0.58, 0.2109, 0.5539], ["O", 0.1859, 0.8518, 0.6479], ["Hf", 0.0784, 0.4674, 0.6894], ["Hf", 0.5481, 0.8736, 0.5381], ["O", 0.6261, 0.1099, 0.4584], ["O", 0.5785, 0.9758, 0.5983], ["Al", 0.5738, 0.3547, 0.5863], ["O", 0.1247, 0.1014, 0.4557], ["O", 0.7105, 0.3529, 0.6182], ["Hf", 0.0988, 0.9952, 0.7475], ["O", 0.4559, 0.3953, 0.9679], ["Al", 0.4225, 0.6749, 0.7782], ["O", 0.8711, 0.8924, 0.8761], ["Al", 0.8398, 0.479, 0.7853], ["Hf", 0.3144, 0.3871, 0.5249], ["Hf", 0.7806, 0.9701, 0.5972], ["O", 0.5967, 0.5183, 0.8888], ["O", 0.2681, 0.0595, 0.9463], ["O", 0.3426, 0.9019, 0.8697], ["O", 0.9286, 0.4127, 0.5667], ["O", 0.5033, 0.6967, 0.9489], ["Hf", 0.1575, 0.6571, 0.9159], ["O", 0.6616, 0.79, 0.8807], ["Hf", 0.5257, 0.3963, 0.7335], ["Al", 0.8375, 0.4408, 0.6128], ["O", 0.6259, 0.9345, 0.8121], ["Al", 0.9626, 0.5325, 0.8503], ["O", 0.9367, 0.7335, 0.6423], ["O", 0.0635, 0.1905, 0.972], ["O", 0.0923, 0.0299, 0.8893], ["O", 0.1152, 0.5327, 0.8681], ["Al", 0.8279, 0.392, 0.5197], ["O", 0.3469, 0.1006, 0.5797], ["O", 0.7133, 0.5322, 0.9625], ["O", 0.5199, 0.5685, 0.7508], ["O", 0.1907, 0.5226, 0.6469], ["O", 0.4101, 0.3644, 0.5791], ["O", 0.0799, 0.6245, 0.4483], ["O", 0.6981, 0.9821, 0.532], ["O", 0.0713, 0.6282, 0.7146], ["O", 0.5078, 0.219, 0.8789], ["Al", 0.7798, 0.7, 0.661], ["O", 0.0551, 0.8044, 0.9406], ["O", 0.888, 0.8517, 0.9897], ["O", 0.8893, 0.3659, 0.9855], ["O", 0.5506, 0.3929, 0.8051], ["Al", 0.2419, 0.4897, 0.8381], ["O", 0.3727, 0.4455, 0.8673], ["O", 0.3969, 0.8365, 0.7855], ["Al", 0.6707, 0.628, 0.7338], ["Hf", 0.7267, 0.7832, 0.8198], ["O", 0.3292, 0.6739, 0.8975], ["O", 0.1922, 0.4083, 0.5776], ["Hf", 0.3799, 0.0725, 0.8911], ["O", 0.6303, 0.7583, 0.7632], ["O", 0.124, 0.931, 0.5652], ["Al", 0.5869, 0.5327, 0.8323], ["Hf", 0.4827, 0.7915, 0.889], ["O", 0.2051, 0.3134, 0.6846], ["O", 0.55, 0.5307, 0.6007], ["Hf", 0.2842, 0.9419, 0.5947], ["Al", 0.9137, 0.6996, 0.5887], ["O", 0.7032, 0.8273, 0.6413], ["Hf", 0.0508, 0.8301, 0.5252], ["O", 0.6249, 0.6054, 0.4547]]}, "definitions": "The barrier for holes is the channel's valence edge less the insulator's, and that for electrons is the insulator's conduction edge less the channel's. By our own rule, the glass's valence edge passes over one filled level for every 20 anions, which in oxides usually puts it 0.2 to 0.7 eV under the highest, and with nitrogen can put it further. Its conduction edge passes over up to as many empty levels that are spread over fewer than ten atoms.", "run_times": ["r²SCAN and HSE06 on the channel's crystal in our DFT code (8 atoms): 40 s on 16 vCPUs (AMD EPYC).", "melt, quench and vibrations of the glass with PET-MAD, 6 runs (108 atoms): 1,012 to 2,528 s each on 4 vCPUs (AMD EPYC, Intel Xeon).", "r²SCAN relaxation of the glass in our DFT code, 6 runs (108 atoms): 90 to 277 s each on 16 vCPUs (AMD EPYC, Intel Xeon).", "levels of the glass in our DFT code, once with HSE06 and twice with dielectric-dependent PBE0, 6 runs (108 atoms): 257 to 540 s each on 16 vCPUs (AMD EPYC, Intel Xeon).", "melt and quench of the insulator on the channel with PET-MAD, 10 runs (239 atoms): 541 to 3,159 s each on 16 vCPUs (AMD EPYC, Intel Xeon).", "r²SCAN relaxation of the stack in our DFT code, 10 runs (239 atoms): 146 to 323 s each on 16 vCPUs (AMD EPYC, Intel Xeon)."]}